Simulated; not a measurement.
{"formula": "Mg3Ni3PtO8", "space_group": "R-3m", "property": "band gap and magnetic moments under pressure", "method": {"name": "r²SCAN+U (U = 2.4 eV on Ni), from cells of slightly less and more volume with the shape and atoms relaxed, at 0 K", "program": "dft", "known_error": "In our tests of r²SCAN on nine mostly stiff crystals without moments, the gap's dE/d ln V was on average 1.0 eV from the measured one and its dE/dP 7 meV per GPa, though a soft crystal's error per GPa can be many times that, and those tests say nothing of a magnet's slopes."}, "notes": ["The slopes leave out spin–orbit coupling, which can change them.", "The remaining notes are on the crystal's structure and ground state.", "In our tests on oxides of divalent Mn or Ni, the gap in r²SCAN with a U was mostly too narrow, by up to 1.8 eV.", "r²SCAN+U can choose the wrong magnetic order, or give one to a crystal that really has none."], "caution": "Some of these results are doubtful; see the notes after them.", "structure": {"cell": {"a": 5.987, "c": 14.531}, "sites": [["Mg", "9d", 0.5, 0, 0.5], ["Ni", "9e", 0.5, 0, 0], ["Pt", "3a", 0, 0, 0], ["O", "6c", 0, 0, 0.2484], ["O", "18h", 0.1593, 0.8407, 0.0795]], "relaxed_in": "r²SCAN+U (U = 2.4 eV on Ni)", "starting_structure": "a calculated one from the Alexandria database"}, "values": {"gap_slope_with_pressure_meV_per_GPa": -2.4, "gap_slope_with_log_volume_eV": 0.39, "least_direct_gap_slope_with_log_volume_eV": -0.46, "log_moment_slope_with_log_volume": -0.01, "hydrostatic_bulk_modulus_GPa": 161}, "ground_state": {"method": "r²SCAN+U", "program": "dft", "energy_above_hull_meV_per_atom": 24, "band_gap_eV": 2.87, "band_gap_with_spin_orbit_eV": 2.79, "magnetic_order": "antiferromagnetic"}, "notes_on_the_results": {"notes": ["With 2% less and more volume (steps of 0.02 in ln V), and the shape and atoms relaxed, in the same magnetic order, the pressure changes by +3.35 and −3.08 GPa, which is a bulk modulus of 161 GPa. Each 1% of volume changes a by 0.32% and c by 0.36%.", "The r²SCAN+U gap changes by −9 meV when squeezed and by +6 meV when stretched, so dE/d ln V is 0.39 eV and dE/dP is −2.4 meV per GPa.", "The least direct gap changes by +8 meV when squeezed and by −10 meV when stretched, so its dE/d ln V is −0.46 eV and its dE/dP is 2.9 meV per GPa.", "The integral of the spin density's size, which is 0.41 μB per atom, changes by +0.02% when squeezed and by −0.02% when stretched, so d ln m/d ln V is −0.01.", "A slope of under 1 eV in the volume is within the method's error, so even its sign is unsure."]}, "run_times": {"this_property": ["r²SCAN+U relaxation in a fixed cell, 5 runs (30 atoms, 196 k-points, spin-polarised): from 18 s (1 step) to 38 s (3 steps) on 16 vCPUs (AMD EPYC), summing to 2.1 min.", "r²SCAN+U single point with band energies, 3 runs (30 atoms, 196 k-points, bands at 21 k-points, spin-polarised): 20 to 21 s each on 16 vCPUs (AMD EPYC), summing to 62 s.", "Together these used 50 vCPU-minutes."]}}